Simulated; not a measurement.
{"formula": "VPd6Ga", "space_group": "P4/mmm", "property": "relaxed structure and formation energy", "method": {"name": "r²SCAN", "program": "dft", "known_error": "On magnetic metals in our tests, it missed measured formation enthalpies by 0.08 eV per atom and volumes by 2% on average. Its competing phases and elements may have used any of our builds. Put on one zero, their energies agreed within 0.13 meV per atom in nine of ten, but about one magnetic run in fifty ended in another state."}, "notes": ["A learned potential took the relaxation's first steps, and DFT finished it. No distortion of lower symmetry was looked for, except any that an order of spins or orbitals brings, so the crystal may be unstable against one.", "The hull is built from a list of measured and predicted phases of these elements, in the same method. Most of those were relaxed by a learned potential and then loosely by DFT, which in a few left the potential's cell as it was.", "In our tests the cohesive energies of 22 transition metals missed by 0.4 eV per atom on average, and a compound carries its elements' errors in proportion.", "The states at the Fermi level are averaged over about 0.1 eV.", "A label such as Pd1 counts that element's sites, in the structure's order.", "The formation energy is relative to bcc V, fcc Pd (ferromagnetic in r²SCAN, unlike the real metal; the moments lower that metal by about 10 meV per Pd atom) and α-Ga.", "Our list of phases has no other structure of this formula, so none was compared.", "r²SCAN can give a metal moments that are too large, or that the real one lacks, and can choose the wrong order."], "structure": {"cell": {"a": 3.878, "c": 7.761}, "sites": [["V", "1a", 0, 0, 0], ["Pd", "1c", 0.5, 0.5, 0], ["Pd", "1d", 0.5, 0.5, 0.5], ["Pd", "4i", 0, 0.5, 0.2474], ["Ga", "1b", 0, 0, 0.5]], "relaxed_in": "r²SCAN", "before_relaxation": {"source": "a calculated one from the Alexandria database", "space_group": "P4/mmm", "cell": {"a": 3.907, "c": 7.813}, "sites": [["V", "1a", 0, 0, 0], ["Pd", "1c", 0.5, 0.5, 0], ["Pd", "1d", 0.5, 0.5, 0.5], ["Pd", "4i", 0, 0.5, 0.2442], ["Ga", "1b", 0, 0, 0.5]]}}, "values": {"formation_energy_eV_per_atom": -0.394, "energy_above_hull_meV_per_atom": 1, "cohesive_energy_eV_per_atom": 4.41, "band_gap_eV": 0.0, "states_at_fermi_level_per_eV_per_atom": 0.6, "unenhanced_sommerfeld_coefficient_mJ_per_K2_per_mol_of_atoms": 1.4, "density_g_per_cm3": 10.8, "volume_Å3_per_atom": 14.59, "magnetic_order": "antiferromagnetic", "kind_of_order_is_decided_in_this_method": true, "net_moment_μB_per_formula_unit": 0.0, "dimensions_of_bonding": 3, "is_polar": false, "nearest_neighbours_Å": {"Pd–Pd": 2.73, "V–Pd": 2.73, "Pd–Ga": 2.74}, "neighbours": {"V": "12 Pd (8 at 2.73 and 4 at 2.74 Å) [cuboctahedron]", "Pd1": "8 Pd at 2.73 Å and 4 V at 2.74 Å [cuboctahedron]", "Pd2": "4 Ga at 2.74 Å and 8 Pd at 2.76 Å [cuboctahedron]", "Pd3": "2 V at 2.73 Å, 8 Pd (2 at 2.73, 4 at 2.74 and 2 at 2.76 Å) and 2 Ga at 2.76 Å [cuboctahedron]", "Ga": "12 Pd (4 at 2.74 and 8 at 2.76 Å) [cuboctahedron]"}, "shortest_distances_of_other_pairs_Å": {"V–V": 3.88, "Ga–Ga": 3.88, "V–Ga": 3.88}, "lowest_mixture_of_other_formulas": [{"formula": "Pd13Ga5", "space_group": "C2/m", "share_of_atoms": 0.45, "formation_energy_eV_per_atom": -0.558, "structure_is_from": "the Materials Project"}, {"formula": "VPd3", "space_group": "I4/mmm", "share_of_atoms": 0.4, "formation_energy_eV_per_atom": -0.278, "structure_is_from": "the Materials Project"}, {"formula": "VPd5", "space_group": "Cmmm", "share_of_atoms": 0.15, "formation_energy_eV_per_atom": -0.224, "structure_is_from": "Alexandria"}], "energy_above_that_mixture_meV_per_atom": 1}, "notes_on_the_results": {"notes": ["The relaxed crystal is itself among the listed phases, one built by analogy with a form of VNi₆Ga."]}, "run_times": {"relaxation_and_ground_state": ["The learned potential PET-OMat, first guess at the structure, which DFT may not use (8 atoms): 10 s on 4 vCPUs (AMD EPYC).", "r²SCAN single point, 10 runs: from 8 s (8 atoms, 384 k-points, light settings) to 31 s (16 atoms, 192 k-points, spin-polarised, light settings) on 4 vCPUs (AMD EPYC), summing to 3.1 min.", "r²SCAN single point, 3 runs (16 atoms, spin-polarised): from 13 s (192 k-points, light settings) to 27 s (392 k-points) on 16 vCPUs (AMD EPYC), summing to 58 s.", "r²SCAN relaxation (8 atoms, 300 k-points, spin-polarised, 5 steps): 12 s on 16 vCPUs (AMD EPYC).", "r²SCAN single point (16 atoms, 392 k-points, spin-polarised): 2.3 min on 16 vCPUs (AMD EPYC).", "r²SCAN single point with band energies (16 atoms, 392 k-points, bands at 99 k-points, spin-polarised): 37 s on 16 vCPUs (AMD EPYC).", "Together these used 78 vCPU-minutes."]}}